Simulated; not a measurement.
{"formula": "La2HgS4", "space_group": "C2/m", "property": "spin–orbit splittings at the band edges", "method": {"name": "r²SCAN with spin–orbit coupling", "program": "dft", "known_error": "In our tests on 11 semiconductors with no atom heavier than tellurium, r²SCAN's split-off energies were typically 5% under the measured ones (in Carrier and Wei, arXiv:cond-mat/0403409), while its gaps are usually too narrow, and its spin splittings have had only one test against measurement (Sakano et al., arXiv:1205.3005)."}, "notes": ["The bands, and so the gap, were made self-consistent with spin–orbit coupling, with no atom moved.", "The crystal has an inversion, which with time reversal keeps every level twofold, so no band's spins are split.", "The remaining notes are on the crystal's structure and ground state.", "The gap in r²SCAN+rVV10 is typically 20 to 30% too narrow, by our tests."], "values": {"r²SCAN_gap_without_the_coupling_eV": 2.48, "r²SCAN_gap_with_the_coupling_eV": 2.48, "valence_top_at": "Γ", "conduction_bottom_at": "Γ", "valence_spin_splitting_meV": 0, "valence_spin_splitting_coefficient_α_eV_Å": 0, "conduction_spin_splitting_meV": 0, "conduction_spin_splitting_coefficient_α_eV_Å": 0}, "structure": {"cell": {"a": 16.833, "b": 4.456, "c": 12.308, "beta": 120.86}, "sites": [["La", "4i", 0.1215, 0, 0.4545], ["La", "4i", 0.3345, 0, 0.2007], ["Hg", "4i", 0.3797, 0, 0.8313], ["S", "4i", 0.0776, 0, 0.6494], ["S", "4i", 0.263, 0, 0.379], ["S", "4i", 0.3006, 0, 0.9407], ["S", "4i", 0.4647, 0, 0.7311]], "relaxed_in": "r²SCAN+rVV10", "starting_structure": "a calculated one from the Alexandria database"}, "ground_state": {"method": "r²SCAN+rVV10", "program": "dft", "energy_above_hull_meV_per_atom": 40, "magnetic_order": "none"}, "notes_on_the_results": {"notes": ["Without the coupling, neither edge is a threefold level that lies clear of the other bands, so no split-off energy is given."]}, "run_times": {"this_property": ["r²SCAN single point (14 atoms, 30 k-points): 17 s on 4 vCPUs (Intel Xeon).", "r²SCAN single point (14 atoms, 108 k-points): 7 s on 16 vCPUs (AMD EPYC).", "r²SCAN single point with band energies (14 atoms, 30 k-points, bands at 63 k-points): 10 s on 16 vCPUs (AMD EPYC).", "r²SCAN single point with band energies (14 atoms, 30 k-points, bands at 21 k-points): 31 s on 4 vCPUs (Intel Xeon).", "r²SCAN+SOC single point with band energies (14 atoms, 30 k-points, with a search for the band edges over many further k-points): 54 s on 16 vCPUs (Intel Xeon).", "Together these used 22 vCPU-minutes."]}}